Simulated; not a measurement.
{"formula": "SrPdGeO5", "space_group": "C2/c", "property": "relaxed structure and formation energy", "method": {"name": "r²SCAN", "program": "dft", "known_error": "On oxides and halides in our tests, it missed measured formation enthalpies by 0.07 eV per atom and volumes by 1% on average. Its competing phases and elements may have used any of our builds. Put on one zero, their energies agreed within 0.13 meV per atom in nine of ten, but about one magnetic run in fifty ended in another state."}, "notes": ["A learned potential took the relaxation's first steps, and DFT finished it. No distortion of lower symmetry was looked for, except any that an order of spins or orbitals brings, so the crystal may be unstable against one.", "The hull is built from a list of measured and predicted phases of these elements, in the same method. Most of those were relaxed by a learned potential and then loosely by DFT, which in a few left the potential's cell as it was.", "In our tests the cohesive energies of 22 transition metals missed by 0.4 eV per atom on average, and a compound carries its elements' errors in proportion.", "A label such as O1 counts that element's sites, in the structure's order.", "Our list of phases has no other structure of this formula, so none was compared."], "caution": "Some of these results are doubtful; see the notes after them.", "values": {"formation_energy_eV_per_atom": -1.713, "energy_above_hull_meV_per_atom": 32, "cohesive_energy_eV_per_atom": 4.71, "band_gap_eV": 0.18, "gap_is_direct": false, "least_direct_gap_eV": 0.27, "density_g_per_cm3": 5.63, "volume_Å3_per_atom": 12.77, "magnetic_order": "none", "dimensions_of_bonding": 3, "is_polar": false, "nearest_neighbours_Å": {"Ge–O": 1.76, "Pd–O": 1.96, "Sr–O": 2.37}, "neighbours": {"Sr": "9 O (7 at 2.37 to 2.69 and 2 at 3.21 Å) [4 more O at 3.79 to 3.84 Å]", "Pd": "6 O (2 at 1.96, 2 at 2.03 and 2 at 2.05 Å) [PdO₆ octahedron, angles 82 to 98°]", "Ge": "4 O (2 at 1.76 and 2 at 1.78 Å) [GeO₄ tetrahedron, angles 103 to 115°]", "O1": "2 Pd at 1.96 Å (135° apart) and 1 Sr at 2.37 Å", "O2": "1 Ge at 1.76 Å, 1 Pd at 2.03 Å (Ge–O–Pd 124°) and 2 Sr at 2.46 and 2.69 Å", "O3": "1 Ge at 1.78 Å, 1 Pd at 2.05 Å (Ge–O–Pd 138°) and 2 Sr at 2.56 and 3.21 Å"}, "shortest_distances_of_other_pairs_Å": {"Sr–Ge": 3.26, "Pd–Ge": 3.34, "Sr–Pd": 3.43, "Pd–Pd": 3.63, "Ge–Ge": 3.91}, "lowest_mixture_of_other_formulas": [{"formula": "SrGeO3", "space_group": "P-1", "share_of_atoms": 0.625, "formation_energy_eV_per_atom": -2.521, "structure_is_from": "the Materials Project"}, {"formula": "PdO2", "space_group": "Pnnm", "share_of_atoms": 0.375, "formation_energy_eV_per_atom": -0.449, "structure_is_by_analogy": true}], "energy_above_that_mixture_meV_per_atom": 32}, "structure": {"cell": {"a": 6.778, "b": 9.181, "c": 7.251, "beta": 115.08}, "sites": [["Sr", "4e", 0, 0.3393, 0.25], ["Pd", "4a", 0, 0, 0], ["Ge", "4e", 0, 0.6945, 0.25], ["O", "4e", 0, 0.0812, 0.25], ["O", "8f", 0.1043, 0.2027, 0.6073], ["O", "8f", 0.1908, 0.4269, 0.9285]], "relaxed_in": "r²SCAN", "before_relaxation": {"source": "a calculated one from the Alexandria database", "space_group": "C2/c", "cell": {"a": 6.887, "b": 9.323, "c": 7.343, "beta": 115.04}, "sites": [["Sr", "4e", 0, 0.3391, 0.25], ["Pd", "4a", 0, 0, 0], ["Ge", "4e", 0, 0.6937, 0.25], ["O", "4e", 0, 0.0809, 0.25], ["O", "8f", 0.1052, 0.2046, 0.6074], ["O", "8f", 0.188, 0.4288, 0.9278]]}}, "notes_on_the_results": {"notes": ["With a gap as narrow as this crystal's, r²SCAN can put the wrong valley lowest, as it does in Ge.", "Through its 9 O, Sr shares edges with 4 Sr, 4 Pd and 3 Ge, and corners with 2 Pd and 2 Ge. Through its 6 O, Pd shares edges with 4 Sr, and corners with 2 Sr, 2 Pd (Pd–O–Pd 135°) and 4 Ge. Through its 4 O, Ge shares edges with 3 Sr, and corners with 2 Sr and 4 Pd.", "The formation energy is relative to fcc Sr (ferromagnetic in r²SCAN, unlike the real metal; the moments lower that metal by about 8 meV per Sr atom), fcc Pd (ferromagnetic in r²SCAN, unlike the real metal; the moments lower that metal by about 10 meV per Pd atom), diamond Ge and O₂ molecules.", "No moments survive from a start with parallel spins.", "The band gap is indirect, from a point near k = (0, 0.47, 0) to the zone-boundary point k = (0, 1, 0). The least direct gap lies at the zone-boundary point k = (0, 1, 0). Here k is in the reciprocal axes of the conventional cell.", "In r²SCAN, a gap as narrow as this crystal's is often half the real one, or less."]}, "run_times": {"relaxation_and_ground_state": ["The learned potential PET-MAD, first guess at the structure, which DFT may not use (16 atoms): 20 s on 4 vCPUs (Intel Xeon).", "r²SCAN single point, 3 runs (16 atoms): from 9 s (63 k-points, light settings) to 17 s (48 k-points, spin-polarised) on 4 vCPUs (AMD EPYC), summing to 39 s.", "r²SCAN single point, 2 runs (16 atoms): 13 s (192 k-points) and 15 s (240 k-points) on 16 vCPUs (AMD EPYC).", "r²SCAN relaxation (16 atoms, 100 k-points, 6 steps): 14 s on 16 vCPUs (AMD EPYC).", "r²SCAN single point with band energies, 2 runs (16 atoms, 120 k-points): 11 s (bands at 189 k-points) and 15 s (bands at 41 k-points) on 16 vCPUs (AMD EPYC).", "Together these used 22 vCPU-minutes."]}}